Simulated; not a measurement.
{"formula": "C12H19NO7", "space_group": "P2_1", "property": "orbital make-up of the electronic states", "method": {"name": "r²SCAN+rVV10, with Löwdin's projections of the states", "program": "our DFT code", "known_error": "In our tests on 61 crystals, our DFT code and VASP agreed within 0.05 eV on a centre and 1 point on a share nine times in ten, but another choice of orbitals often changes a share by 10 to 60% of itself, and typically moves a centre by 0.1 eV, or by 0.3 for an early metal's d and 0.7 for a metal's p."}, "notes": ["Our DFT code projects the states on free atoms' orbitals, made orthogonal by Löwdin's method, and our own script averages over energy, so counts and shares are approximate.", "A shell's centre is the mean energy of the middle 80% of its filled states, over all its element's atoms, and its marks are the means around their 10% and 90% points. Its count includes its share of the bonds, so a formally empty shell has one too.", "Energies are from the valence-band top, and states are counted down to −12 eV. A shell may have gaps between its marks, so its centre is a mean and needn't be a level. Weight in a distant band can pull a mark far out, and the centre too.", "The shares of the highest filled and the lowest empty state are means over any states that are degenerate with them. Those within 0.3 eV can differ, since a flatter band nearby can outweigh that state.", "The rest of the states lies in shells that aren't named, such as most elements' outer s, or in no orbital, as between the atoms.", "The remaining notes are on the crystal's structure and ground state.", "In a crystal of molecules, the gap in r²SCAN+rVV10 was typically 35 to 45% narrower than by G₀W₀ in our tests."], "caution": "Some of these results are doubtful; see the notes after them.", "structure": {"cell": {"a": 6.298, "b": 14.729, "c": 7.164, "beta": 107.43}, "sites": [["C", "2a", -0.0018, 0, 0.1328], ["C", "2a", 0.0463, 0.5916, 0.795], ["C", "2a", 0.0668, 0.202, 0.4743], ["C", "2a", 0.0982, 0.2681, 0.8997], ["C", "2a", 0.0605, 0.6844, 0.3766], ["C", "2a", 0.235, 0.1844, 0.8845], ["C", "2a", 0.235, 0.9201, 0.7699], ["C", "2a", 0.297, 0.2434, 0.5729], ["C", "2a", 0.4119, 0.4863, 0.6499], ["C", "2a", 0.4072, 0.2023, 0.7766], ["C", "2a", 0.4581, 0.3908, 0.5932], ["C", "2a", 0.5002, 0.3916, 0.3944], ["H", "2a", 0.0335, 0.2644, 1.0246], ["H", "2a", 0.0271, 0.7482, 0.6394], ["H", "2a", 0.0347, 0.9494, 0.2495], ["H", "2a", 0.0559, 0.9298, 0.7279], ["H", "2a", 0.1435, 0.4786, 0.9883], ["H", "2a", 0.1419, 0.0051, 0.0781], ["H", "2a", 0.1901, 0.3308, 0.9043], ["H", "2a", 0.1891, 0.0688, 0.4672], ["H", "2a", 0.2235, 0.6541, 0.4448], ["H", "2a", 0.251, 0.5083, 0.5533], ["H", "2a", 0.2822, 0.8559, 0.8472], ["H", "2a", 0.3139, 0.1514, 1.0246], ["H", "2a", 0.3215, 0.9766, 0.8588], ["H", "2a", 0.4065, 0.487, 0.8005], ["H", "2a", 0.4043, 0.2289, 0.4809], ["H", "2a", 0.363, 0.6136, 0.1289], ["H", "2a", 0.3928, 0.8625, 0.3011], ["H", "2a", 0.4686, 0.7504, 0.1377], ["H", "2a", 0.5374, 0.5344, 0.6357], ["O", "2a", 0.0663, 0.1245, 0.7678], ["O", "2a", 0.0861, 0.7645, 0.2775], ["O", "2a", 0.1949, 0.6425, 0.8921], ["O", "2a", 0.2667, 0.3389, 0.5845], ["O", "2a", 0.2922, 0.9185, 0.5893], ["O", "2a", 0.3645, 0.371, 0.2416], ["O", "2a", 0.512, 0.12, 0.7507], ["N", "2a", 0.0899, 0.1164, 0.3818]], "relaxed_in": "r²SCAN+rVV10", "starting_structure": "a measured one from the Crystallography Open Database"}, "values": {"filled_shells": {"C 2p": {"electrons_per_atom": 2.6, "centre_eV": -5.33, "lower_mark_eV": -9.1, "upper_mark_eV": -2.2}, "H 1s": {"electrons_per_atom": 0.7, "centre_eV": -5.34, "lower_mark_eV": -10.0, "upper_mark_eV": -2.1}, "O 2p": {"electrons_per_atom": 4.5, "centre_eV": -3.57, "lower_mark_eV": -8.0, "upper_mark_eV": -0.6}, "N 2p": {"electrons_per_atom": 3.8, "centre_eV": -5.45, "lower_mark_eV": -10.0, "upper_mark_eV": -0.7}}, "shares_within_0.3_eV_of_the_valence_band_top_percent": {"O 2p": 59, "C 2p": 22, "H 1s": 8, "N 2p": 8, "the rest": 3}, "shares_within_0.3_eV_of_the_conduction_band_bottom_percent": {"C 2p": 51, "O 2p": 31, "H 1s": 8, "N 2p": 2, "the rest": 9}, "shares_of_the_highest_filled_state_percent": {"O 2p": 55, "C 2p": 23, "N 2p": 12, "H 1s": 8, "the rest": 3}, "shares_of_the_lowest_empty_state_percent": {"C 2p": 51, "O 2p": 31, "H 1s": 8, "the rest": 9}}, "ground_state": {"method": "r²SCAN+rVV10", "program": "our DFT code", "energy_above_hull_meV_per_atom": 210, "magnetic_order": "none"}, "notes_on_the_results": {"notes": ["What a shell has below the lowest energy that is counted, as in the 2s bands of N, O and F, is left out, so its count can be short. That limit may run through a band here, so the marks and centres of H 1s may depend on it.", "The remaining notes are on the crystal's structure and ground state.", "Its volume ends 6% smaller than in the measured structure from which it began. The calculation leaves out thermal and zero-point expansion."]}, "run_times": {"this_property": ["Our DFT code, r²SCAN+rVV10 single point with density of states (78 atoms, 48 k-points, 288-point k-mesh for the density of states): 2.8 min on 16 vCPUs (AMD EPYC)."]}}